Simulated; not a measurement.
{"formula": "Bi2Ti4O11", "space_group": "C2/m", "property": "point defect", "of": {"defect": "O vacancy", "site": ["O", "4i", 0.0633, 0, 0.6684]}, "method": {"name": "r²SCAN supercell at one k-point, searched from several starting structures in PBEsol, corrected for its size, and set against HSE06's band edges", "program": "VASP 6.6.1, with our DFT code for the band edges and the permittivity, and pydefect 0.10.1 for the correction", "known_error": "Seven anion vacancies' levels were 0.6 eV from measured ones on average; formation energies were 0.5 eV off for Schottky and Frenkel pairs, nearly all in halides, and a like calculation of neutral oxygen vacancies was 0.8 eV off."}, "notes": ["In such a compound of Bi and Ti, HSE06's gap may be too wide as well as too narrow, and the levels' depths err with it. The edges' error also passes into the formation energies of charged states, and of those with a shallow or localised carrier."], "caution": "Some of these results are doubtful; see the notes after them.", "values": {"host_band_gap_eV": 3.53, "stable_charges": [2, 0], "further_charges_may_be_stable": true, "transition_levels": [{"charges": "+2/0", "above_valence_band_eV": 2.89, "below_conduction_band_eV": 0.64}], "formation_energy_with_fermi_level_at_valence_band_top_eV": {"+2": -3.5, "+1": -0.38, "0": 2.27}, "formation_energy_with_fermi_level_in_mid_gap_eV": 0.03, "growth_for_these_energies": {"favours_the_defect": "most", "chemical_potentials_from_elements_at_0_K_eV": {"O": -2.28}, "in_equilibrium_with": ["elemental Bi", "solid TiO₂ from the Materials Project"]}, "opposite_growth": {"chemical_potentials_from_elements_at_0_K_eV": {"O": -1.1}, "in_equilibrium_with": ["O₂ gas at 1000 K and 1 bar"], "adds_to_formation_energy_eV": 1.18}, "capture_of_a_carrier": {"charge_before": 0, "captures": "hole", "zero_phonon_line_eV": 2.66, "relaxation_energy_eV": 1.06, "mean_phonon_energy_meV": 39, "huang_rhys_factor": null, "classical_barrier_to_nonradiative_capture_eV": 0.6, "emission_peak_if_radiative_eV": 1.59, "emission_width_at_300_K_eV": 0.6}}, "structure": {"cell": {"a": 14.724, "b": 3.777, "c": 10.165, "beta": 132.8}, "sites": [["Bi", "4i", 0.3897, 0, 0.1401], ["Ti", "4i", 0.1191, 0, 0.5331], ["Ti", "4i", 0.1618, 0, 0.2184], ["O", "2a", 0, 0, 0], ["O", "4i", 0.0633, 0, 0.6684], ["O", "4i", 0.1254, 0, 0.3551], ["O", "4i", 0.2094, 0, 0.0501], ["O", "4i", 0.2995, 0, 0.7601], ["O", "4i", 0.3547, 0, 0.4291]], "relaxed_in": "r²SCAN", "starting_structure": "a calculated one from the Materials Project"}, "ground_state": {"method": "r²SCAN", "program": "our DFT code", "energy_above_hull_meV_per_atom": 0, "magnetic_order": "none"}, "notes_on_the_results": {"notes": ["By its imaginary polar vibration the perfect crystal would distort at 0 K, and these numbers are for the undistorted form.", "Charges from +2 to 0 were calculated, in a supercell of 85 atoms whose images lie 10.2 Å apart. There, at one mean-value k-point, away from Γ, VASP relaxed eight defect structures with PBEsol, and then, with r²SCAN, the best at each charge that the defect held. A relaxation stops, often at its first step in the second functional, once it is predicted to gain under 4 meV more in the first or 8 meV in the second, and that gain is counted. One that runs out of steps may have up to 50 meV left. The size correction (after Kumagai and Oba) uses a static permittivity taken as 28 to over 200 by axis. In our DFT code's perturbation theory with r²SCAN a polar vibration is imaginary, at 51i cm⁻¹, so the crystal has no static permittivity of its own, and that vibration is taken as real and very soft. Of three sites it is on the one that is lowest at a charge of +2, by 0.07 and 0.32 eV in PBEsol. Its other charges were started only there, and on another site its levels may differ. Of the six sites that O has, only three were calculated.", "Aligned by the mean electrostatic potential, HSE06's valence-band top lies 0.55 eV below r²SCAN's, and its conduction-band bottom 0.48 eV above r²SCAN's, whose gap is 2.49 eV with the supercell's settings. These values leave out spin–orbit coupling, which hardly changes the ground state's gap. Unless it is said below, a deep level stays put while those edges move, so its depth changes by that edge's shift.", "The level (+2/0) takes more than one electron at once (negative U), and there the charge +1 lies 0.23 eV higher.", "At a charge of +2, its 2 nearest Ti (at first 1.98 to 2.02 Å away) move about 0.25 Å outwards. At a charge of 0, its 2 nearest Ti (at first 1.98 to 2.02 Å away) move about 0.15 Å outwards.", "At a charge of 0 the defect can capture a hole from the valence-band top, which frees 2.66 eV. The atoms then move, by 8.4 amu^½ Å in mass-weighted distance, and give 1.06 eV to phonons, so the emission peaks at 1.59 eV. Of that relaxation, 0.28 eV is the correction for the cell's size, mostly for the ions' polarisation beyond it. The motion and its forces are only those within the cell. By the forces that set off that motion, the phonons' mean energy is 39 meV, and so the Huang–Rhys factor is 27. That makes the band 0.48 eV wide at half its height in the cold, and 0.60 eV at 300 K. The two states' parabolas cross 0.60 eV up, which is the classical barrier to capture without light. Any error in HSE06's gap passes into these energies. This capture is at the level (+1/0), 2.66 eV above the valence-band top and 0.87 eV below the conduction-band bottom. That isn't among the levels above, since the state at a charge of +1 misses being stable by 0.23 eV where it comes nearest. In that state, with one unpaired electron and 46% of the atoms' spin on two Bi, its 2 nearest Ti (at first 1.98 to 2.02 Å away) move about 0.2 Å outwards. Stiff modes rule the phonons' mean energy, and far softer ones the atoms' motion, so that Huang–Rhys factor can't be trusted. In our tests in GaN, this method's emission peaks were 0.15 to 0.9 eV too low.", "No run was made at a negative charge, since the search stops where PBEsol shows no level of the defect's own for more electrons, so such a state isn't ruled out.", "A separate search, for the crystal's neutral vacancies, which our DFT code relaxed from a learned potential's guesses, found this defect lower, with a formation energy at the valence-band top of 1.55 eV at a charge of 0, though perhaps on another site. So a stable charge or a level may be missing or wrong here.", "O₂ is taken as no richer than at 1000 K and 1 bar, and all else is at 0 K. With the Fermi level less than 1.75 eV above the valence-band top its energy is below zero, so it would form until it had pushed the Fermi level back.", "Another form of this crystal is 3 meV per atom lower, so this one may be unstable to a distortion that this supercell can't hold.", "The remaining notes are on the crystal's structure and ground state.", "Without spin–orbit coupling, a wide gap in r²SCAN of an oxide of Bi is typically within about 10% of the measured edge of absorption."]}, "run_times": {"this_property": ["Our DFT code, r²SCAN single point (17 atoms, 48 k-points): 10 s on 4 vCPUs (AMD EPYC).", "Our DFT code, HSE06 single point with band energies (17 atoms, 60 k-points, bands at 4 k-points): 2.0 min on 16 vCPUs (AMD EPYC).", "Our DFT code, r²SCAN single point with band energies (17 atoms, 108 k-points, bands at 4 k-points): 12 s on 4 vCPUs (AMD EPYC).", "Our DFT code, r²SCAN DFPT Γ-point phonons, permittivity and Born charges with their ground state (17 atoms, 81 k-points, further k-points of its own for the field's response): 51 s on 16 vCPUs (AMD EPYC).", "pydefect, finite-size charge corrections, 14 runs: 2 to 7 s each on 4 vCPUs (AMD EPYC), summing to 46 s.", "Its runs, timed or not, include those on the perfect crystal, and any on an element, but not those behind its hull of competing phases."]}}